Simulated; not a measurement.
{"film": "amorphous TiSi₂O₆", "guest": "Nb", "charge": "+3", "method": "Plane-wave PAW DFT in our DFT code, at Γ, in fixed periodic cells with one added atom of the guest. Many starts were proposed by a learned potential, and r²SCAN found every structure here, with a cutoff of 330 eV, coarse grids and a held total spin. Energies are single points at those structures, with a free spin and the program's search for lower electronic states, in r²SCAN, r²SCAN+rVV10 and PBEsol at 570 eV, and in HSE06 and DD-PBE0 at 510 eV. (The cutoffs are smooth, and the program's warnings quote their upper ends, 10% higher.) Another method may prefer another site, spin or path than r²SCAN's. DD-PBE0 is PBE0 with 1/ε∞ of exact exchange, here 0.37. A full shell with a wide gap was tested for a magnetic state only in r²SCAN. There is no spin–orbit coupling, and no thermal or zero-point term. A cell's highest filled and lowest empty Kohn–Sham levels are given where they lie at the guest, shifted for its images, which can put them outside the gap.", "cells": "The film is modelled by 5 periodic cells, with no surface, which were chosen from 8 for a low energy and a wide gap. They were quenched from the melt, with springs to keep hot anions from pairing: 3 by the learned potential NEP89, under 1 GPa, at a median of about 10 K/ps and 2 by the learned potential PET-MAD-S 1.6 at a median of about 300 K/ps. The learned potential PET-MAD-S 1.6 then annealed each briefly and kept whichever of 210 or more local disturbances lowered it, and r²SCAN+rVV10 relaxed it to zero stress. This record uses 2 of them.", "check_against_measurements": "This film and charge haven't been checked. In the method's main check, which it missed, singly charged ions' barriers in SiO₂ and As₂Se₃ were about a quarter too low. Six looser comparisons were from 56% too low to 31% too high, and four disputed or doubtful measurements were missed by factors of 2 to 9.", "known_errors": "Cells' barriers scatter by a median 21% of their mean. A missed chain leaves a barrier too high, and a missed site too low. Searched twice as hard from another seed, 11 barriers under 2.8 eV moved by a mean of 7% (37% at worst). Higher ones are usually too high: 11 moved by a mean of 12% (39% at worst), mostly downwards. The RPA, at r²SCAN's structures, differed from 113 full shells' barriers by a mean of 4%, and VASP's r²SCAN from 14 barriers by 1%. In cells four times as large, 9 barriers at charge +1 moved by a mean of 1.4%, and 3 other saddles weren't found again. Real films have rarer and deeper traps, and other defects, than a few small cells do.", "film_alone": {"atoms_in_a_cell": {"O": 72, "Si": 24, "Ti": 12}, "density_g_per_cm3": 2.47, "r²SCAN_permittivity_at_Γ_as_a_median_of_three_cells": {"static": 5.7, "optical": 2.7}, "gap_at_Γ_eV": {"r²SCAN": 3.78, "r²SCAN+rVV10": 3.78, "PBEsol": 3.38, "HSE06": 5.08, "DD-PBE0": 7.1}}, "definitions": "A cell's barrier is the highest top on the lowest chain of hops found that takes the guest from its lowest site to a site at least 10 Å away, and counts from the lowest site. The search, in r²SCAN, pulled the guest from the low sites in many directions, ran elastic bands between some of them, converged the saddles that mattered, and relaxed to both sides of each. The other methods were run only at the first site and r²SCAN's one or two highest tops, so they can miss their own highest. It's that atom's own barrier, with no field and no other defect. The charge is the whole cell's, and the barrier has no correction for its images. The film's strain energy is that of its atoms as they stand, with the guest taken away, over the untouched film. Its lasting change compares the last site with the first, each emptied and relaxed. Two of the film's atoms count as bonded up to 0.33 Å over their covalent radii's sum, unless both are Si, Ge, B or P and they share two or more N, O or C neighbours. A bond is listed as broken or made only if their distance also changes by over 0.5 Å, and a metal's contacts with metals, Si or Ge aren't listed.", "this_charge's_mean_energy_over_the_stablest_at_mid-gap_eV": {"r²SCAN": 0.0, "HSE06": 0.0}, "mean_barrier_eV": {"r²SCAN": 3.07, "r²SCAN+rVV10": 3.1, "PBEsol": 3.13, "HSE06": 3.1, "DD-PBE0": 3.38}, "methods_spread_percent_of_r²SCAN's": 10, "methods_agree_on_the_cells'_order": true, "rates": {"about": "log₁₀ of the rate a second of such a move, from each method's mean barrier, with an assumed prefactor of 10¹³ a second, no field, and the film and the charge unchanged. An error of 0.2 eV is 1.5 powers of ten at 400 °C.", "100 °C": {"r²SCAN": -28.5, "r²SCAN+rVV10": -28.9, "PBEsol": -29.3, "HSE06": -28.9, "DD-PBE0": -32.7, "r²SCAN's_slowest_and_fastest_cells": [-34.7, -22.3]}, "400 °C": {"r²SCAN": -10.0, "r²SCAN+rVV10": -10.2, "PBEsol": -10.4, "HSE06": -10.2, "DD-PBE0": -12.3, "r²SCAN's_slowest_and_fastest_cells": [-13.5, -6.6]}}, "by_cell": {"cell 1": {"search": "9 paths that a learned potential proposed, 576 pulls (21 of them drawing together atoms of the film that had lost a bond) and 15 bands met 297 sites and 62 converged saddles, in 24,140 force calls, of which the last 7,753 gained little or nothing.", "barrier_eV": {"r²SCAN": 3.53, "r²SCAN+rVV10": 3.56, "PBEsol": 3.61, "HSE06": 3.72, "DD-PBE0": 4.11}, "r²SCAN": {"lowest_site": {"film's_bonds_changed": {"broken": {"Ti–O": 4}, "made": {"Ti–O": 5}}, "neighbours_Å": "O 1.89, O 1.97, O 2.00, O 2.12, O 2.13, O 2.14", "guest's_Bader_charge_e": 2.53, "cell's_moment_μB": 0, "film's_strain_energy_eV": 9.09, "atoms_within_3.6_Å_of_the_guest_xyz": "O 1.83 0.45 -0.15; O -1.94 -0.30 -0.05; O -0.02 -0.62 1.91; O -0.28 1.99 0.67; O 0.28 -2.05 -0.50; O -0.07 0.52 -2.07; Ti -0.35 2.35 -1.24; Ti -0.19 0.49 3.23; Ti -3.14 0.20 1.15; Ti -1.01 -2.80 -1.68; Si 3.22 0.75 -0.94; Si 0.68 3.07 1.46; O -2.12 2.41 -1.45"}, "highest_top": {"distance_from_the_lowest_site_Å": 7.1, "film's_bonds_changed_since_then": {"broken": {"Si–O": 1, "Ti–O": 7}, "made": {"Ti–O": 6}}, "neighbours_Å": "O 1.83, O 2.05, O 2.15, O 2.21, O 2.45, O 2.75", "guest's_Bader_charge_e": 2.23, "cell's_moment_μB": 0.0, "guest's_Hirshfeld_moment_μB": 0.05, "highest_filled_level": {"over_the_film's_valence_edge_eV": 0.15, "share_on_the_guest": 0.44}, "film's_strain_energy_eV": 7.78, "atoms_within_3.6_Å_of_the_guest_xyz": "O -0.57 -0.83 -1.54; O -1.31 0.30 1.55; O 1.86 0.02 1.10; O 0.66 2.08 0.38; O -1.23 1.70 -1.27; Ti -1.43 -1.65 1.55; O -0.28 -2.69 0.47; Si 2.01 1.69 1.22; O 1.49 1.25 -2.21; Ti 0.47 2.53 -1.51; Si 0.40 -1.80 -2.45; O 1.78 -2.09 -1.61; O -2.99 -1.75 0.52; Si -1.91 1.32 2.73"}, "hops": [{"top_eV": 1.93, "neighbours_at_the_top_Å": "O 1.88, O 1.90, O 1.92, O 2.15, O 2.44", "next_site_eV": 0.54, "neighbours_there_Å": "O 1.85, O 1.91, O 2.03, O 2.05, O 2.13", "guest_moves_Å": 2.1, "film's_largest_move_Å": 2.1, "lesser_sites_passed": 3}, {"top_eV": 3.0, "neighbours_at_the_top_Å": "O 1.84, O 1.99, O 1.99, O 2.32, O 2.33, Ti 2.50, O 2.81", "next_site_eV": 0.51, "neighbours_there_Å": "O 1.85, O 2.12, O 2.12, O 2.14, O 2.16, O 2.23, Ti 2.60", "guest_moves_Å": 2.3, "film's_largest_move_Å": 2.3, "lesser_sites_passed": 4}, {"top_eV": 2.77, "top_is": "the highest point of a pull or a band, as no saddle converged", "neighbours_at_the_top_Å": "O 1.92, O 2.03, O 2.09, O 2.16, O 2.33, O 2.41", "next_site_eV": 1.22, "neighbours_there_Å": "O 1.94, O 1.96, O 1.99, O 2.01, O 2.06, Ti 2.55", "guest_moves_Å": 2.6, "film's_largest_move_Å": 2.6, "lesser_sites_passed": 4}, {"top_eV": 3.53, "neighbours_at_the_top_Å": "O 1.83, O 2.05, O 2.15, O 2.21, O 2.45, O 2.75", "next_site_eV": 2.48, "neighbours_there_Å": "O 1.85, O 2.00, O 2.04, O 2.16, O 2.38, Ti 2.53, O 2.66", "guest_moves_Å": 2.0, "film's_largest_move_Å": 1.5}, {"top_eV": 3.19, "top_is": "the highest point of a pull or a band, as no saddle converged", "neighbours_at_the_top_Å": "O 1.88, O 1.95, O 2.01, O 2.14, O 2.27, Ti 2.59", "next_site_eV": 1.88, "neighbours_there_Å": "O 1.79, O 2.04, O 2.07, O 2.21, O 2.22, O 2.46", "guest_moves_Å": 1.1, "film's_largest_move_Å": 2.0}, {"top_eV": 3.5, "neighbours_at_the_top_Å": "O 1.80, O 1.96, O 1.98, O 2.12", "next_site_eV": 2.73, "neighbours_there_Å": "O 1.83, O 1.95, O 1.98, O 2.16, O 2.28", "guest_moves_Å": 2.1, "film's_largest_move_Å": 1.2, "lesser_sites_passed": 4}], "film's_bonds_changed_at_the_end": {"broken": {"Si–O": 1, "Ti–O": 8}, "made": {"Ti–O": 7}}, "lasting_change_in_the_film_eV": -1.44}}, "cell 2": {"search": "10 paths that a learned potential proposed, 328 pulls and 23 bands met 220 sites and 49 converged saddles, in 17,732 force calls, of which the last 4,352 gained little or nothing.", "barrier_eV": {"r²SCAN": 2.62, "r²SCAN+rVV10": 2.64, "PBEsol": 2.65, "HSE06": 2.49, "DD-PBE0": 2.65}, "r²SCAN": {"lowest_site": {"film's_bonds_changed": {"broken": {"Ti–O": 1}, "made": {"Ti–O": 3}}, "neighbours_Å": "O 1.83, O 2.02, O 2.06, O 2.13, O 2.40", "guest's_Bader_charge_e": 2.23, "cell's_moment_μB": 0, "highest_filled_level": {"over_the_film's_valence_edge_eV": 0.95, "share_on_the_guest": 0.47}, "film's_strain_energy_eV": 7.25, "atoms_within_3.6_Å_of_the_guest_xyz": "O -0.03 1.38 -1.20; O 0.24 -1.96 -0.47; O -1.85 -0.67 0.61; O -0.01 -0.29 2.11; O 2.16 -0.40 -0.96; Ti -1.72 -1.84 -1.03; Si 1.62 -1.92 -1.34; Si -1.57 -0.89 2.23; O 0.53 2.32 1.92; Ti 1.31 1.03 2.98; O 1.08 -1.74 -2.82; O -2.71 -0.76 -2.08"}, "highest_top": {"distance_from_the_lowest_site_Å": 8.8, "film's_bonds_changed_since_then": {"broken": {"Ti–O": 4}, "made": {"Ti–O": 2}}, "neighbours_Å": "O 1.82, O 1.92, O 2.08, O 2.19", "guest's_Bader_charge_e": 2.17, "cell's_moment_μB": 0.0, "guest's_Hirshfeld_moment_μB": 0.35, "highest_filled_level": {"over_the_film's_valence_edge_eV": 0.35, "share_on_the_guest": 0.33}, "lowest_empty_level": {"over_the_film's_valence_edge_eV": 1.4, "share_on_the_guest": 0.42}, "film's_strain_energy_eV": 7.13, "atoms_within_3.6_Å_of_the_guest_xyz": "O 0.41 1.47 1.00; O 0.89 -1.50 0.80; O -2.04 -0.18 -0.37; O -0.61 1.35 -1.61; Ti 1.10 2.25 -1.01; Si -2.21 1.32 -1.11; Si 1.50 -1.18 2.31; O 2.65 1.36 -1.01; O 0.41 -0.31 3.15; O -2.36 2.35 0.10; Ti 1.80 1.53 2.35; O 2.69 -0.08 2.18; Ti -3.06 -1.84 -0.43"}, "hops": [{"top_eV": 2.33, "neighbours_at_the_top_Å": "O 1.83, O 2.04, O 2.20, O 2.21, O 2.38, O 2.43, Ti 2.52", "next_site_eV": 0.59, "neighbours_there_Å": "O 1.84, O 2.04, O 2.06, O 2.16, O 2.26, Ti 2.56, O 2.71", "guest_moves_Å": 2.9, "film's_largest_move_Å": 1.4, "lesser_sites_passed": 1}, {"top_eV": 2.18, "neighbours_at_the_top_Å": "O 1.80, O 1.98, O 2.01, O 2.30, O 2.72", "next_site_eV": 0.3, "neighbours_there_Å": "O 1.94, O 1.98, O 2.00, O 2.05, O 2.16", "guest_moves_Å": 3.3, "film's_largest_move_Å": 2.2, "lesser_sites_passed": 5}, {"top_eV": 2.36, "neighbours_at_the_top_Å": "O 1.95, O 1.99, O 2.06, O 2.12, O 2.14, O 2.57", "next_site_eV": 1.01, "neighbours_there_Å": "O 1.82, O 2.01, O 2.04, O 2.15, O 2.15", "guest_moves_Å": 2.1, "film's_largest_move_Å": 1.6, "lesser_sites_passed": 1}, {"top_eV": 2.12, "top_is": "the highest point of a pull or a band, as no saddle converged", "neighbours_at_the_top_Å": "O 1.89, O 1.95, O 2.06, O 2.10, O 2.23, O 2.53", "next_site_eV": 1.12, "neighbours_there_Å": "O 1.84, O 1.95, O 2.14, O 2.21, O 2.36, O 2.48", "guest_moves_Å": 0.9, "film's_largest_move_Å": 0.9}, {"top_eV": 1.83, "neighbours_at_the_top_Å": "O 1.95, O 2.13, O 2.13, O 2.16, O 2.34, O 2.70", "next_site_eV": 1.62, "neighbours_there_Å": "O 1.92, O 1.97, O 2.16, O 2.18, O 2.27, O 2.52", "guest_moves_Å": 0.3, "film's_largest_move_Å": 2.2}, {"top_eV": 2.62, "neighbours_at_the_top_Å": "O 1.82, O 1.92, O 2.08, O 2.19", "next_site_eV": 2.28, "neighbours_there_Å": "O 1.92, O 1.96, O 2.06, O 2.25", "guest_moves_Å": 2.9, "film's_largest_move_Å": 1.6, "lesser_sites_passed": 4}], "film's_bonds_changed_at_the_end": {"broken": {"Ti–O": 5}, "made": {"Ti–O": 5}}, "lasting_change_in_the_film_eV": -1.73}}}, "doubts": ["Some of these results are doubtful; see the notes after them."], "notes_on_the_results": {"doubts": ["At the lowest site in cell 1, the state in HSE06 and DD-PBE0 has opposite spins on different atoms, but the structure was found without spin.", "At the lowest site in cell 2, the state in HSE06 and DD-PBE0 has opposite spins on different atoms, but the structure was found without spin.", "At the highest top in cell 2, the state in r²SCAN, r²SCAN+rVV10, HSE06 and DD-PBE0 has opposite spins on different atoms, but the structure was found without spin."]}, "run_times": ["further relaxations at one charge, in r²SCAN at the searches' cutoff, in our DFT code, 2 runs (109 atoms): 121 to 169 s each on one H100.", "a stretch of the search for hops, in r²SCAN at the searches' cutoff, in our DFT code, 4 runs (109 atoms): 417 to 2,225 s each on one H100.", "searches for saddles and their ends with a learned potential, and not DFT, 4 runs (109 atoms): 243 to 499 s each on one shared H100.", "saddles from proposed paths, in r²SCAN at the searches' cutoff, in our DFT code, 2 runs (109 atoms): 247 to 328 s each on one H100.", "bands that could complete a lower chain, in r²SCAN at the searches' cutoff, in our DFT code, 2 runs (109 atoms): 98 to 110 s each on one H100.", "single points in r²SCAN, with the search for lower states, in our DFT code, 8 runs (108 to 109 atoms): 115 to 2,627 s each on 8 vCPUs (AMD EPYC 9755).", "single points in r²SCAN, then r²SCAN+rVV10, then PBEsol, with the search for lower states, in our DFT code, 5 runs (109 atoms): 615 to 1,073 s each on 8 vCPUs (AMD EPYC 9755).", "single points in HSE06, then DD-PBE0, with the search for lower states, in our DFT code, 5 runs (109 atoms): 48 to 75 s each on one H100.", "relaxations of the film with the guest taken out, in r²SCAN at the searches' cutoff, in our DFT code, 2 runs (108 atoms): 412 to 618 s each on 4 vCPUs (AMD EPYC 9755)."]}